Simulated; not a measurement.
{"material": "amorphous SiO₂/largely crystalline HfO₂ with an oxide layer of P, at 10.9×10¹⁴ cations/cm²", "family": "thinner and thicker dipole layers between amorphous silica and largely crystalline hafnia", "design": {"dopant": "P", "codopant": null, "share": 50, "cations": 12}, "added_cations_1e14_per_cm2": {"P": 10.88}, "method": "Learned potentials made this structure. NEP89 quenched the two films, and PET-MAD relaxed them, and then, with every mass set to 25 u, melted the middle of the stack at 5000 K, held it at 3200 K for 4.5 ps, cooled it to 1400 K in 9 ps and then to 100 K, and relaxed it. r²SCAN at 500 eV (PAW, Γ point, dipole correction) then relaxed it for up to 12 steps, towards 0.12 eV/Å. Atoms tagged 0 stayed where the potentials put them, and those tagged 2 moved as one body. The undoped stacks' and crystalline oxides' values were calculated beforehand in the DFT code, with the same PAW files. A threshold shift is the vacuum step of a blank, which is the same stack with a layer of HfO₂, less this stack's. In trials with P alone, at eight cations a cell, no chain of bonds joined the silica to the hafnia in 3 of 16 cells. The shift of such a cell is that of two separate faces with the oxide between them, and not of a bonded gate stack. The blank's layer has as many cations as this one. What HSE06 adds to the blank is taken from a blank with eight. No cell was tested for whether bonds still join the silica to the hafnia.", "check_against_measurements": "At this dose the method failed its check. With La, Al and Y, mean shifts from the blank were 0.37 V off, where predicting no shift gives 0.29, though the three came out in the measured order. From the stack with no layer, which wasn't the check's zero, they were 0.20 V off. The measured values were interpolated or scaled from other doses, and the other elements and quantities are unchecked at this one. No measured shift was compared for P.", "limits": "There is no silicon channel, gate metal or fixed charge, and the layer was put at the interface by hand. The potentials have no explicit long-range electrostatics. PET-MAD's energies favour large dipoles more than r²SCAN's do, so it probably exaggerates differences between layers. The slab's free faces can set its gap. The melt's height is fixed by an assumed volume for each oxide, which the added thickness mostly repeats.", "note": "This is one small glass. Its step scatters from glass to glass by 0.6 to 1.2 V, depending on the layer, so only the mean of many is a prediction. A state's shares are as the DFT code divides it among the atoms, and another division would give other shares.", "zero_of_the_shifts": "The blank only adds HfO₂ to HfO₂, which should shift nothing, yet its vacuum step lies 0.41 ± 0.05 V from that of the stack with no layer, for an unknown cause. So the zero of these shifts is unsure by about that much, and those from the blank were mostly more negative than the measured ones.", "threshold_shift_of_all_cells_V": {"mean": -1.039, "standard_error": 0.156, "cells": 119, "mean_from_the_stack_with_no_layer": -0.634}, "r2SCAN": {"vacuum_step_hafnia_less_silica_eV": 0.987, "slab_gap_eV": 3.241, "highest_filled_state_shares": {"Si": 0.0, "O": 0.95, "Hf": 0.02, "P": 0.03}, "lowest_empty_state_shares": {"Si": 0.27, "O": 0.72, "Hf": 0.0, "P": 0.01}, "threshold_shift_V": -2.492, "largest_force_left_eV_per_angstrom": 0.261, "dopants": {"P": {"effective_coordination_number": 3.79, "oxygen_bond_angstrom": 1.534, "share_of_its_oxygens_on_Si": 0.29, "share_of_its_oxygens_on_Hf": 0.37}}, "Si_O_Si_bridges": 42, "oxygens_on_one_Si": 12, "O_O_bonds": 0}, "structure_from_the_learned_potentials": {"cell_angstrom": [10.5, 10.5, 32.0], "elements": "Si O Si O O O O O O Si O O Si O O O Si O O O Si O O O Si O O O O O Si O Si Si Si Si Si Si O O O O O Si Si O O O Si O O Si O Si Si O O Si O Si O O O O Si O O O O O Si O O Hf O O O O O O O O Hf Hf O Hf O O Hf O O O O O O O O O Hf Hf Hf Hf Hf Hf Hf O Hf O O O O O Hf Hf Hf Hf O O O Hf O O O Hf O O O Hf O O O O O Hf Hf O O O O Hf O Hf O O O O O P O P O O O O O O O O O O O O P O P O O P O P O P O O O O O P P P O O O P O P", "tags": "001010011000010001111111000001010000111000110110110101100110010001101110211221221112112121212112221212111221111211212211222211222212122112121221111111111111111111111111111111111111111111", "positions_angstrom": [[4.132, 8.754, 5.789], [2.688, 8.373, 5.088], [9.664, 9.818, 11.637], [7.721, 10.191, 6.151], [9.972, 6.105, 11.666], [3.812, 10.216, 6.397], [1.936, 1.716, 5.908], [4.194, 3.006, 10.069], [3.086, 9.542, 12.979], [5.612, 3.394, 6.501], [0.353, 2.418, 7.998], [10.269, 0.332, 6.504], [8.254, 7.881, 8.325], [9.17, 2.642, 10.194], [8.756, 3.938, 7.76], [3.432, 5.638, 8.208], [9.342, 2.672, 8.591], [1.666, 2.359, 10.466], [1.587, 7.574, 12.134], [6.569, 1.94, 10.242], [2.889, 7.966, 12.943], [6.666, 4.487, 10.2], [8.002, 2.409, 12.419], [1.275, 6.501, 9.79], [0.407, 1.832, 6.459], [3.043, 1.366, 8.177], [9.001, 9.326, 8.308], [4.945, 4.82, 6.078], [0.233, 7.231, 5.409], [10.107, 8.523, 10.768], [9.237, 6.753, 5.848], [5.466, 9.107, 10.781], [8.638, 3.799, 6.133], [2.546, 6.866, 8.833], [3.883, 5.871, 6.653], [1.753, 7.31, 5.935], [0.5, 7.175, 11.047], [4.837, 1.33, 14.771], [3.511, 0.578, 10.764], [9.83, 2.774, 5.632], [2.514, 5.866, 5.757], [5.71, 3.415, 8.106], [8.744, 2.517, 14.756], [1.065, 1.781, 11.879], [7.04, 8.724, 5.932], [3.807, 2.621, 15.07], [0.374, 0.368, 11.569], [8.46, 1.379, 8.113], [5.755, 3.241, 9.682], [8.392, 0.158, 11.05], [4.424, 7.41, 6.678], [8.791, 6.025, 12.754], [5.634, 8.903, 5.127], [6.9, 6.064, 10.481], [8.004, 1.715, 10.909], [9.16, 6.843, 7.47], [8.917, 5.226, 5.42], [3.091, 1.826, 9.777], [7.913, 7.033, 9.665], [3.354, 1.25, 6.609], [6.888, 8.104, 7.453], [10.472, 2.636, 12.818], [7.098, 3.296, 5.836], [4.581, 2.198, 6.097], [8.854, 0.055, 7.263], [2.304, 1.533, 12.862], [4.776, 0.995, 13.199], [1.863, 7.658, 7.554], [7.367, 6.135, 12.024], [5.412, 6.62, 10.172], [3.467, 0.488, 12.391], [8.114, 7.74, 5.185], [9.295, 1.538, 26.858], [7.111, 1.359, 21.714], [5.871, 2.995, 22.296], [6.486, 1.536, 26.908], [9.296, 5.04, 26.856], [0.35, 10.374, 16.316], [1.556, 3.287, 25.097], [4.051, 8.536, 26.859], [8.526, 10.374, 21.347], [0.174, 8.385, 22.684], [1.035, 5.118, 20.89], [0.09, 10.285, 26.485], [7.372, 6.734, 21.265], [3.931, 3.422, 22.674], [4.046, 1.543, 26.854], [5.086, 5.361, 21.961], [7.923, 1.538, 25.385], [1.966, 1.773, 19.192], [4.087, 6.786, 24.899], [3.131, 0.028, 20.627], [9.302, 8.539, 26.859], [1.015, 5.2, 18.621], [6.033, 4.108, 19.699], [4.043, 5.04, 26.86], [6.485, 5.036, 26.91], [4.081, 3.294, 24.899], [7.006, 4.62, 21.633], [5.34, 6.787, 26.485], [8.512, 10.128, 19.301], [2.675, 5.038, 25.383], [9.826, 2.948, 22.76], [9.271, 6.941, 22.7], [3.772, 6.824, 22.673], [6.806, 3.287, 25.096], [0.093, 6.787, 26.481], [8.325, 3.14, 21.358], [3.428, 5.64, 18.146], [8.228, 1.511, 23.352], [8.097, 5.122, 23.231], [9.332, 3.286, 24.902], [6.17, 2.44, 18.463], [4.304, 5.234, 19.944], [7.923, 5.038, 25.385], [3.796, 10.338, 22.6], [9.335, 10.286, 24.901], [1.236, 5.038, 26.906], [10.058, 6.345, 20.927], [9.723, 10.07, 22.899], [1.236, 1.536, 26.912], [6.492, 8.539, 26.911], [6.809, 10.286, 25.093], [5.335, 3.288, 26.483], [7.265, 1.3, 19.635], [5.683, 0.678, 17.524], [6.811, 6.788, 25.098], [5.343, 10.286, 26.483], [1.559, 10.288, 25.097], [4.086, 10.284, 24.902], [0.302, 1.271, 22.815], [9.336, 6.789, 24.899], [3.103, 1.62, 23.166], [2.678, 8.538, 25.385], [2.672, 1.538, 25.386], [2.754, 6.4, 20.973], [0.364, 4.645, 22.7], [1.562, 6.789, 25.091], [5.609, 0.251, 22.269], [0.086, 3.286, 26.485], [10.227, 0.769, 19.682], [7.928, 8.538, 25.386], [1.243, 8.536, 26.908], [2.986, 8.59, 23.234], [1.771, 6.164, 16.342], [9.645, 8.869, 18.098], [6.959, 8.844, 19.935], [9.646, 8.391, 14.36], [9.019, 4.535, 13.381], [0.351, 2.119, 19.324], [0.376, 3.082, 20.577], [8.183, 8.53, 23.308], [7.487, 2.922, 16.939], [3.808, 5.105, 15.329], [3.05, 7.232, 14.406], [5.465, 6.869, 19.66], [1.604, 5.129, 13.995], [4.863, 3.562, 17.11], [2.947, 5.066, 23.339], [3.121, 3.846, 20.878], [3.447, 7.94, 9.693], [6.39, 1.677, 15.072], [9.61, 9.812, 16.844], [8.461, 0.25, 17.304], [2.074, 5.241, 17.601], [3.332, 0.064, 18.075], [5.267, 8.085, 21.785], [2.44, 5.9, 14.901], [4.863, 8.721, 17.226], [7.261, 2.948, 15.448], [9.298, 9.412, 13.177], [6.281, 7.697, 20.661], [8.885, 8.912, 15.611], [2.371, 3.807, 16.847], [4.126, 7.355, 12.06], [8.804, 7.109, 13.946], [6.762, 4.153, 14.784], [3.784, 3.741, 16.116], [9.079, 3.026, 13.334], [4.673, 7.891, 10.685], [4.421, 1.848, 19.479], [4.226, 0.128, 15.666], [0.568, 8.111, 14.505], [3.225, 0.921, 19.399], [10.414, 2.747, 18.083], [4.624, 10.149, 17.156]]}, "structure_after_r2SCAN": {"cell_angstrom": [10.5, 10.5, 32.0], "elements": "Si O Si O O O O O O Si O O Si O O O Si O O O Si O O O Si O O O O O Si O Si Si Si Si Si Si O O O O O Si Si O O O Si O O Si O Si Si O O Si O Si O O O O Si O O O O O Si O O Hf O O O O O O O O Hf Hf O Hf O O Hf O O O O O O O O O Hf Hf Hf Hf Hf Hf Hf O Hf O O O O O Hf Hf Hf Hf O O O Hf O O O Hf O O O Hf O O O O O Hf Hf O O O O Hf O Hf O O O O O P O P O O O O O O O O O O O O P O P O O P O P O P O O O O O P P P O O O P O P", "tags": "001010011000010001111111000001010000111000110110110101100110010001101110211221221112112121212112221212111221111211212211222211222212122112121221111111111111111111111111111111111111111111", "positions_angstrom": [[4.132, 8.754, 5.789], [2.688, 8.373, 5.088], [9.799, 9.946, 11.689], [7.721, 10.191, 6.151], [10.073, 6.326, 11.739], [3.812, 10.216, 6.397], [1.936, 1.716, 5.908], [4.239, 3.018, 10.069], [2.925, 9.806, 13.093], [5.612, 3.394, 6.501], [0.353, 2.418, 7.998], [10.269, 0.332, 6.504], [8.254, 7.881, 8.325], [9.212, 2.706, 10.178], [8.756, 3.938, 7.76], [3.432, 5.638, 8.208], [9.342, 2.672, 8.591], [1.719, 2.395, 10.393], [1.951, 7.555, 11.995], [6.634, 2.001, 10.273], [3.071, 8.234, 12.888], [6.661, 4.553, 10.198], [8.132, 2.525, 12.404], [1.281, 6.535, 9.785], [0.407, 1.832, 6.459], [3.043, 1.366, 8.177], [9.001, 9.326, 8.308], [4.945, 4.82, 6.078], [0.233, 7.231, 5.409], [10.358, 8.696, 10.818], [9.237, 6.753, 5.848], [5.681, 9.213, 10.014], [8.638, 3.799, 6.133], [2.546, 6.866, 8.833], [3.883, 5.871, 6.653], [1.753, 7.31, 5.935], [0.67, 7.296, 11.091], [5.106, 1.443, 14.775], [3.567, 0.623, 10.823], [9.83, 2.774, 5.632], [2.514, 5.866, 5.757], [5.71, 3.415, 8.106], [9.018, 2.619, 14.674], [1.186, 1.953, 11.874], [7.04, 8.724, 5.932], [4.164, 2.794, 15.046], [0.479, 0.526, 11.732], [8.46, 1.379, 8.113], [5.793, 3.276, 9.691], [8.519, 0.24, 11.048], [4.424, 7.41, 6.678], [8.862, 6.179, 12.781], [5.634, 8.903, 5.127], [6.908, 6.12, 10.524], [8.076, 1.783, 10.93], [9.16, 6.843, 7.47], [8.917, 5.226, 5.42], [3.146, 1.832, 9.777], [7.925, 7.052, 9.67], [3.354, 1.25, 6.609], [6.888, 8.104, 7.453], [10.612, 2.913, 12.672], [7.098, 3.296, 5.836], [4.581, 2.198, 6.097], [8.854, 0.055, 7.263], [2.458, 1.85, 12.837], [4.897, 1.053, 13.217], [1.863, 7.658, 7.554], [7.437, 6.223, 12.04], [5.407, 6.678, 10.297], [3.514, 0.671, 12.47], [8.114, 7.74, 5.185], [10.136, 1.863, 26.765], [7.857, 1.628, 21.644], [6.668, 3.276, 22.213], [7.327, 1.86, 26.815], [10.137, 5.365, 26.763], [0.552, 10.707, 15.706], [2.397, 3.612, 25.004], [4.892, 8.861, 26.766], [9.261, 10.646, 21.24], [0.992, 8.744, 22.624], [1.874, 5.476, 20.896], [0.931, 10.61, 26.392], [8.238, 6.963, 21.092], [4.743, 3.766, 22.592], [4.887, 1.868, 26.761], [5.891, 5.622, 21.844], [8.764, 1.862, 25.292], [2.592, 2.129, 19.044], [4.928, 7.111, 24.806], [3.578, 0.385, 20.675], [10.143, 8.863, 26.766], [1.677, 5.574, 18.635], [6.696, 4.309, 19.579], [4.884, 5.365, 26.767], [7.326, 5.361, 26.816], [4.922, 3.618, 24.806], [7.812, 4.888, 21.513], [6.181, 7.112, 26.392], [9.248, 10.466, 19.21], [3.516, 5.363, 25.29], [10.58, 3.291, 22.673], [10.134, 7.252, 22.624], [4.661, 7.154, 22.593], [7.647, 3.612, 25.003], [0.934, 7.112, 26.388], [9.092, 3.392, 21.224], [4.087, 5.908, 18.04], [9.01, 1.812, 23.249], [8.892, 5.39, 23.11], [10.173, 3.611, 24.809], [6.702, 2.616, 18.447], [5.055, 5.551, 19.835], [8.764, 5.362, 25.292], [4.506, 10.695, 22.56], [10.176, 10.61, 24.808], [2.077, 5.362, 26.813], [10.948, 6.751, 20.853], [10.505, 10.402, 22.798], [2.077, 1.861, 26.819], [7.333, 8.863, 26.818], [7.65, 10.611, 25.0], [6.176, 3.612, 26.39], [7.909, 1.542, 19.544], [6.148, 0.846, 17.485], [7.652, 7.113, 25.005], [6.184, 10.61, 26.39], [2.4, 10.612, 25.004], [4.927, 10.609, 24.809], [1.067, 1.624, 22.709], [10.177, 7.113, 24.806], [3.885, 1.989, 23.104], [3.519, 8.863, 25.292], [3.513, 1.862, 25.293], [3.615, 6.744, 20.892], [1.11, 5.031, 22.663], [2.403, 7.114, 24.998], [6.284, 0.534, 22.04], [0.927, 3.611, 26.392], [10.883, 1.183, 19.612], [8.768, 8.862, 25.293], [2.084, 8.86, 26.815], [3.828, 8.892, 23.136], [2.348, 6.451, 16.304], [10.444, 9.352, 17.883], [7.816, 9.056, 19.751], [9.803, 8.476, 14.319], [9.119, 4.68, 13.339], [0.999, 2.535, 19.267], [1.12, 3.466, 20.529], [9.004, 8.829, 23.201], [7.895, 3.049, 16.827], [4.281, 5.284, 15.208], [3.433, 7.399, 14.251], [6.319, 7.091, 19.509], [1.992, 5.278, 14.02], [5.343, 3.722, 17.032], [3.758, 5.412, 23.227], [3.882, 4.167, 20.792], [3.476, 7.966, 9.614], [6.69, 1.733, 14.991], [10.05, 10.134, 16.604], [8.915, 0.504, 17.172], [2.696, 5.552, 17.583], [3.84, 0.216, 18.168], [6.164, 8.315, 21.637], [2.89, 6.069, 14.844], [5.324, 8.888, 17.204], [7.536, 3.02, 15.377], [9.327, 9.494, 13.177], [7.145, 7.918, 20.503], [9.218, 8.984, 15.65], [2.874, 4.102, 16.83], [4.428, 8.13, 11.953], [8.868, 7.224, 14.002], [6.971, 4.186, 14.691], [4.253, 3.946, 16.064], [9.232, 3.183, 13.267], [4.806, 8.126, 10.438], [5.007, 2.046, 19.474], [4.536, 0.287, 15.731], [0.721, 8.134, 14.218], [3.757, 1.193, 19.411], [11.003, 3.181, 18.057], [5.075, 10.316, 17.187]]}, "run_times": ["melt and quench of 2 cells with the learned potential PET-MAD, 64 runs (186 atoms): 3,452 to 8,199 s each on 4 vCPUs (AMD EPYC, Intel Xeon).", "r²SCAN relaxation, 126 runs (186 atoms): 158 to 898 s each on 16 vCPUs (AMD EPYC, Intel Xeon).", "HSE06 single point, 4 runs (186 atoms): 742 to 1,096 s each on 16 vCPUs (AMD EPYC)."]}